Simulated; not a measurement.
{"material": "amorphous Si₉₂Mg₈ oxide", "family": "silicate glasses and oxynitrides", "design": {"base": "Si", "second": "Mg", "second_percent": 8, "third": null, "third_percent": 0, "fourth": null, "fourth_percent": 0, "nitrogen": 0}, "nominal_atomic_percent": {"Mg": 2.74, "O": 65.75, "Si": 31.51}, "method": "One cell of this glass, which learned potentials quenched from the melt and DFT then relaxed. One cell's values scatter about the glass's. Springs kept the hot anions from pairing. So fast a quench leaves more disorder than a real glass has, and the composition may really crystallise or unmix. VASP then calculated the cells in r²SCAN+rVV10 at one k-point, without spin. A learned potential proposes how the ions follow a strain or a field, and directions in which it slides are pinned. That can leave one cell's modulus a fifth too high. The moduli are Voigt's averages, an upper bound. Neighbours are counted within 1.32 times the cation's usual distance to its three nearest anions, and their means are over the cations. The mean bond length averages each kind of bond's median. The formation energy is from the elements' crystals and molecules, with no correction. The electrons' responses are plain r²SCAN's. The spectrum is of independent electrons on a finer mesh, with the empty bands raised by HSE06's shift. Tauc's line is fitted where α is 30,000 to 200,000 per cm, and no gap is given where it ends well below the cells' lowest transitions. The index is at 633 nm, from ε∞ in a finite field, with that spectrum's dispersion.", "check_against_measurements": {"summary": "Against measurements on dense films and bulk glasses of oxides and oxynitrides, this method's mean error, and its root-mean-square error in a change, were: density 1% low and 5% (45 cases); Young's modulus 18% low and 21% (29 cases); index 1% high and 3% (34 cases); dielectric constant κ 3% low and 37% (76 cases); Tauc gap 13% low and 23% (31 cases, and 1 with no value). Over amorphous materials of all sorts, they were 1% high and 2% for 50 bond lengths, and 1% high and 13% for 53 coordination numbers. No formation energy or thermal conductivity was compared.", "properties": {"density": {"bar": "met", "least_change_taken_as_resolved": "12%"}, "Young's modulus": {"bar": "missed, with an error in a change of 21% (23% among films), against a bar of 11% and 64% for predicting no change", "least_change_taken_as_resolved": "26%"}, "refractive index": {"bar": "missed, with an error in a change of 4.1% among films, against a bar of 3.5% and 19% for predicting no change", "least_change_taken_as_resolved": "7%"}, "dielectric constant κ": {"bar": "missed, with an error in a change of 37% (45% among films), against a bar of 15% and 90% for predicting no change", "least_change_taken_as_resolved": "57%"}, "Tauc gap": {"bar": "missed, with an error in a change of 23%, against a bar of 9% and 39% for predicting no change", "least_change_taken_as_resolved": "26%"}, "mean bond length": {"bar": "missed, with an error in a change of 2.7% among films, against a bar of 2% and 22% for predicting no change", "least_change_taken_as_resolved": "4%"}, "mean coordination number": {"bar": "missed, with an error in a change of 13% (15% among films), against a bar of 10% and 69% for predicting no change", "least_change_taken_as_resolved": "17%"}}}, "atoms_in_the_cell": {"Mg": 3, "O": 65, "Si": 31}, "density_g_per_cm3": 2.326, "youngs_modulus_gpa": 68.538, "mean_coordination": 4.029, "mean_bond_length_angstrom": 1.664, "formation_energy_ev_per_atom": -2.949, "static_dielectric_constant": 4.402, "refractive_index": 1.49, "tauc_gap_ev": 7.166, "bulk_modulus_gpa": 40.291, "shear_modulus_gpa": 28.17, "electronic_dielectric_constant": 2.195, "hse06_gap_between_levels_at_gamma_ev": 5.756, "failures": [], "structure_from_the_learned_potential": {"cubic_cell_side_angstrom": 11.255, "positions_angstrom": {"Mg": [[7.788, 4.5, 5.231], [10.162, 2.316, 1.146], [6.906, 10.599, 5.424]], "O": [[9.436, 10.534, 0.042], [7.186, 1.919, 2.962], [2.749, 11.076, 5.238], [10.642, 7.605, 3.666], [1.608, 4.132, 9.336], [6.698, 4.559, 1.474], [6.096, 5.595, 3.938], [6.766, 4.189, 10.169], [0.822, 0.326, 0.666], [0.106, 5.448, 7.599], [7.195, 11.101, 1.313], [6.491, 7.74, 6.415], [1.645, 0.364, 3.056], [2.167, 0.885, 9.679], [7.433, 8.838, 0.2], [9.166, 3.009, 4.325], [5.857, 2.175, 0.67], [8.463, 5.229, 3.327], [8.597, 6.027, 10.592], [0.406, 9.41, 2.107], [0.91, 0.372, 7.493], [4.933, 9.658, 5.669], [11.08, 5.266, 10.856], [6.883, 6.037, 8.402], [9.532, 1.052, 7.097], [4.181, 8.21, 7.644], [10.984, 8.095, 7.259], [2.589, 2.345, 4.762], [1.374, 6.009, 3.023], [2.204, 4.866, 0.708], [3.436, 8.303, 10.197], [4.92, 8.489, 1.061], [9.025, 9.271, 2.283], [9.627, 1.107, 2.496], [1.141, 6.806, 5.547], [10.746, 5.058, 4.484], [2.181, 4.114, 6.766], [6.959, 7.091, 2.017], [8.262, 0.608, 9.318], [8.283, 0.371, 4.717], [3.84, 4.592, 4.883], [5.358, 0.771, 5.621], [8.516, 7.968, 8.074], [10.262, 7.296, 1.086], [8.409, 5.934, 6.258], [2.034, 9.637, 8.604], [3.665, 0.064, 7.601], [10.097, 9.992, 8.824], [0.308, 1.204, 5.244], [10.731, 1.064, 9.915], [10.518, 7.615, 9.783], [6.451, 3.242, 5.309], [1.99, 7.08, 8.153], [0.757, 2.753, 0.024], [3.905, 5.893, 2.63], [10.454, 3.944, 2.045], [4.357, 2.763, 6.784], [2.775, 9.974, 1.123], [6.914, 1.863, 7.486], [7.457, 10.54, 7.19], [2.444, 7.419, 1.123], [4.295, 7.157, 5.08], [6.073, 6.686, 10.791], [0.071, 2.824, 7.488], [8.188, 2.462, 0.559]], "Si": [[7.058, 5.61, 2.626], [8.645, 1.503, 3.695], [6.837, 3.444, 0.316], [6.322, 7.778, 0.692], [4.5, 5.829, 4.147], [1.124, 4.325, 10.876], [7.121, 1.434, 1.45], [4.125, 11.053, 6.067], [9.816, 4.244, 3.432], [0.915, 1.247, 10.625], [5.848, 2.24, 6.321], [3.39, 8.58, 0.542], [0.979, 4.104, 7.822], [4.948, 8.102, 6.232], [0.744, 6.86, 7.124], [8.291, 9.952, 1.007], [10.1, 6.551, 10.912], [10.404, 8.401, 2.277], [7.644, 6.89, 7.228], [2.203, 11.208, 8.324], [1.772, 0.949, 4.564], [2.473, 5.996, 1.864], [2.926, 8.291, 8.666], [7.115, 5.77, 9.952], [8.019, 0.662, 7.687], [1.427, 10.614, 1.801], [0.342, 6.398, 4.196], [9.601, 11.148, 9.818], [11.073, 1.365, 6.813], [9.987, 8.428, 8.481], [3.253, 3.424, 5.798]]}}, "structure_relaxed_by_dft": {"cubic_cell_side_angstrom": 11.229, "positions_angstrom": {"Mg": [[7.824, 4.477, 5.24], [10.139, 2.299, 1.123], [6.892, 10.554, 5.403]], "O": [[9.419, 10.515, 0.049], [7.172, 1.9, 2.976], [2.734, 11.048, 5.213], [10.616, 7.576, 3.675], [1.591, 4.114, 9.308], [6.702, 4.545, 1.477], [6.09, 5.574, 3.936], [6.729, 4.169, 10.139], [0.812, 0.313, 0.648], [0.086, 5.449, 7.585], [7.165, 11.062, 1.316], [6.482, 7.725, 6.384], [1.634, 0.375, 3.035], [2.168, 0.898, 9.648], [7.429, 8.806, 0.189], [9.164, 2.983, 4.322], [5.826, 2.168, 0.692], [8.467, 5.205, 3.331], [8.566, 6.004, 10.569], [0.405, 9.378, 2.101], [0.909, 0.381, 7.468], [4.92, 9.638, 5.634], [11.049, 5.254, 10.835], [6.856, 6.039, 8.379], [9.492, 1.037, 7.097], [4.171, 8.197, 7.615], [10.97, 8.097, 7.239], [2.56, 2.342, 4.752], [1.384, 5.999, 3.012], [2.213, 4.849, 0.701], [3.464, 8.298, 10.173], [4.921, 8.479, 1.088], [8.996, 9.246, 2.293], [9.595, 1.092, 2.473], [1.16, 6.792, 5.541], [10.751, 5.023, 4.482], [2.163, 4.12, 6.746], [6.962, 7.073, 2.022], [8.221, 0.608, 9.312], [8.286, 0.35, 4.723], [3.81, 4.584, 4.846], [5.349, 0.779, 5.59], [8.496, 7.968, 8.061], [10.228, 7.27, 1.096], [8.418, 5.93, 6.256], [2.033, 9.618, 8.586], [3.661, 0.074, 7.57], [10.08, 9.988, 8.804], [0.28, 1.191, 5.221], [10.695, 1.087, 9.895], [10.495, 7.607, 9.765], [6.452, 3.252, 5.297], [1.988, 7.059, 8.156], [0.758, 2.748, 0.032], [3.918, 5.888, 2.601], [10.444, 3.919, 2.03], [4.34, 2.772, 6.758], [2.776, 9.959, 1.126], [6.878, 1.864, 7.476], [7.398, 10.51, 7.188], [2.438, 7.406, 1.102], [4.283, 7.144, 5.053], [6.04, 6.658, 10.781], [0.045, 2.824, 7.455], [8.161, 2.445, 0.554]], "Si": [[7.061, 5.592, 2.634], [8.635, 1.481, 3.694], [6.809, 3.429, 0.316], [6.313, 7.757, 0.698], [4.494, 5.814, 4.125], [1.12, 4.315, 10.851], [7.094, 1.421, 1.46], [4.117, 11.032, 6.034], [9.819, 4.215, 3.425], [0.915, 1.251, 10.595], [5.83, 2.245, 6.297], [3.397, 8.57, 0.545], [0.956, 4.1, 7.797], [4.938, 8.086, 6.205], [0.749, 6.852, 7.114], [8.274, 9.924, 1.008], [10.069, 6.538, 10.89], [10.375, 8.374, 2.288], [7.632, 6.888, 7.211], [2.202, 11.188, 8.299], [1.748, 0.946, 4.545], [2.478, 5.987, 1.848], [2.929, 8.273, 8.653], [7.084, 5.752, 9.928], [7.974, 0.657, 7.681], [1.417, 10.587, 1.79], [0.357, 6.376, 4.194], [9.572, 11.137, 9.802], [11.026, 1.357, 6.791], [9.97, 8.424, 8.462], [3.229, 3.427, 5.775]]}}, "run_times": ["melt and quench on the learned potential PET-MAD-S 1.6, 6 runs (99 to 102 atoms): 3,268 to 7,168 s each on 4 vCPUs (AMD EPYC, Intel Xeon).", "r²SCAN+rVV10 relaxation in VASP, 6 runs (99 to 102 atoms): 235 to 478 s each on 16 vCPUs (AMD EPYC, Intel Xeon).", "r²SCAN response to a field in VASP, 4 runs (99 to 102 atoms): 782 to 1,574 s each on 16 vCPUs (AMD EPYC, Intel Xeon).", "r²SCAN+rVV10 force constants in VASP, 4 runs (99 to 102 atoms): 446 to 664 s each on 16 vCPUs (AMD EPYC, Intel Xeon).", "r²SCAN+rVV10 elastic constants in VASP, 6 runs (99 to 102 atoms): 618 to 1,216 s each on 16 vCPUs (AMD EPYC, Intel Xeon).", "HSE06 levels in VASP, 4 runs (99 to 102 atoms): 133 to 177 s each on 16 vCPUs (AMD EPYC, Intel Xeon).", "r²SCAN optical spectrum in VASP, 4 runs (99 to 102 atoms): 366 to 615 s each on 16 vCPUs (AMD EPYC, Intel Xeon).", "r²SCAN response to a field in VASP (again, by damped steps, as the Born charges had missed their sum rule), 2 runs (99 to 102 atoms): 1,035 to 1,550 s each on 16 vCPUs (Intel Xeon)."]}